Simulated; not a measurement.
{"formula": "Zr2Fe", "space_group": "C2/m", "property": "electric field gradients and quadrupole couplings", "method": {"name": "r²SCAN", "program": "dft", "known_error": "In our tests on 74 crystals, none a known magnet or with a U, 83 quadrupole couplings lay typically 10% from the measured ones, but small ones can be far off, and in four salts with nearly degenerate d orbitals Fe's Mössbauer splittings were mostly 1.6 to 3 times too large."}, "notes": ["The gradients are for atoms at rest. Vzz is the tensor's principal value of largest size. A coupling is the size of eQVzz/h, for the isotope's tabulated quadrupole moment Q (Stone, IAEA, INDC(NDS)-0833, 2021). A site's number counts its element's sites in the structure's order.", "The gradients are those of the magnetic state, whose order, uneven filling of the orbitals or slight distortion can give a site a gradient or an asymmetry that the structure's symmetry forbids. Where it makes a site's atoms differ, the largest is given. An NQR line leaves out the hyperfine field of that order, which would split it.", "The remaining notes are on the crystal's structure and ground state.", "r²SCAN puts the magnetic metals Cr, Fe and Co too low in energy beside many of their compounds, so one that has been made can seem unstable, most of all where that element is among its competing phases.", "r²SCAN can give a metal moments that are too large, or that the real one lacks, and can choose the wrong order."], "caution": "Some of these results are doubtful; see the notes after them.", "structure": {"cell": {"a": 11.099, "b": 3.349, "c": 7.511, "beta": 124.33}, "sites": [["Zr", "4i", 0.0867, 0, 0.3737], ["Zr", "4i", 0.3384, 0, 0.929], ["Fe", "4i", 0.3646, 0, 0.3234]], "relaxed_in": "r²SCAN", "starting_structure": "a calculated one from the Alexandria database"}, "values": {"sites": {"Zr1": {"Vzz_1e21_V_per_m2": 3.66, "asymmetry": 0.03, "Vzz_axis": "at 45° to its shortest bond (to Fe)", "isotope": "91Zr", "quadrupole_coupling_size_MHz": 15.6, "highest_NQR_line_MHz": 4.67}, "Zr2": {"Vzz_1e21_V_per_m2": 2.09, "asymmetry": 0.63, "Vzz_axis": "at 60° to its shortest bond (to Fe)", "isotope": "91Zr", "quadrupole_coupling_size_MHz": 8.9, "highest_NQR_line_MHz": 2.51}, "Fe": {"Vzz_1e21_V_per_m2": -3.85, "asymmetry": 0.7}}}, "ground_state": {"method": "r²SCAN", "program": "dft", "energy_above_hull_meV_per_atom": 119, "magnetic_order": "antiferromagnetic"}, "notes_on_the_results": {"notes": ["At Fe, a coarser mesh of k-points may change the gradient by up to a quarter, or by 0.04 × 10²¹ V/m² where it is small.", "The remaining notes are on the crystal's structure and ground state.", "Another structure of this formula, a measured one (COD 1523794) in space group I4/mcm, lies 7 meV per atom below the crystal."]}, "run_times": {"this_property": ["r²SCAN single point with electric field gradients, 2 runs (12 atoms, spin-polarised): 2.1 min (378 k-points) and 2.8 min (780 k-points) on 16 vCPUs (Intel Xeon)."]}}